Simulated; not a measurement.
{"formula": "K2B4O5(OH)4", "space_group": "Pbcn", "property": "refractive index and optical absorption", "method": {"name": "r²SCAN by independent particles, moved to HSE06's gap, without excitons, local fields, phonons or spin–orbit coupling", "program": "dft", "known_error": "In our tests on 54 crystals with direct gaps over 1.2 eV, it missed the refractive index measured below the gap by 3% on average, while Abbe numbers were about a quarter too high, and absorption near the edge was often only half the measured."}, "notes": ["The onsets share the error of HSE06's gap. In our tests on 19 crystals other than halides to which it gave over 6 eV, HSE06 missed the measured gap, mostly an edge of absorption, by 0.65 eV on average, and was usually too narrow.", "The remaining notes are on the crystal's structure and ground state.", "The gap in r²SCAN is typically 20 to 30% too narrow, by our tests."], "structure": {"cell": {"a": 10.156, "b": 6.635, "c": 12.129}, "sites": [["K", "8d", 0.1398, 0.1585, 0.0683], ["H", "8d", 0.0856, 0.3341, 0.4998], ["H", "8d", 0.146, 0.1433, 0.8071], ["B", "8d", 0.0467, 0.3719, 0.659], ["B", "8d", 0.1676, 0.4604, 0.3083], ["O", "4c", 0, 0.7547, 0.25], ["O", "8d", 0.0604, 0.5142, 0.8758], ["O", "8d", 0.0855, 0.2496, 0.5657], ["O", "8d", 0.1625, 0.4929, 0.6987], ["O", "8d", 0.2211, 0.1175, 0.8563]], "relaxed_in": "r²SCAN", "starting_structure": "a measured one from the Crystallography Open Database"}, "values": {"refractive_index_at_long_wavelengths": 1.5, "electronic_permittivity": 2.26, "refractive_index_at_589_nm": 1.51, "refractive_index_at_589_nm_by_polarisation": {"along a": 1.52, "along b": 1.49, "along c": 1.53}, "birefringence_at_long_wavelengths": 0.043, "birefringence_at_589_nm": 0.044, "abbe_number": 88, "onset_of_direct_absorption_at_1_per_μm_eV": 7.4, "onset_above_band_gap_eV": 0.37, "onset_of_direct_absorption_at_10_per_μm_eV": 9.19, "direct_absorption_at_589_nm_per_μm": 0, "efficiency_of_an_ideal_solar_cell_0.5_μm_thick_by_direct_absorption_percent": 0.0}, "ground_state": {"method": "r²SCAN", "program": "dft", "energy_above_hull_meV_per_atom": 0, "magnetic_order": "none"}, "notes_on_the_results": {"notes": ["Every transition is moved up by 1.17 eV, which makes the least direct gap 7.03 eV, as in HSE06. That is also its band gap.", "The transition across r²SCAN's least direct gap, at Γ, is weak: its Kane energy 2|p|²/m is 0.02 eV, as a mean over polarisations (0.00 along a, 0.05 along b and 0.00 along c). The first transition at that point whose mean Kane energy is 1 eV or more lies 0.98 eV higher.", "Direct absorption that is under 1 per μm, but can still matter in a thick piece, begins at the least direct gap of 7.03 eV.", "Some polarisation reaches 1 per μm at 7.26 eV, and at 7.87 eV all of them do, a spread of 0.61 eV. By axis, it is first reached at 7.26 eV along a, 7.87 eV along b and 7.79 eV along c.", "Up to 14 eV, the mean ε₂, smoothed by 0.1 eV, has a peak of 2.0 at 10.9 eV."]}, "run_times": {"this_property": ["HSE06 single point with band energies (76 atoms, 12 k-points, bands at 6 k-points): 43 s on 32 vCPUs (AMD EPYC).", "r²SCAN single point with independent-particle optics (76 atoms, 24 k-points, 12-point k-mesh for the optics, 380 bands, k·p interpolation between the k-points): 80 s on 16 vCPUs (AMD EPYC).", "r²SCAN single point with independent-particle optics (76 atoms, 24 k-points, 1 k-point for the optics, 137 empty bands): 36 s on 16 vCPUs (AMD EPYC).", "Together these used 54 vCPU-minutes."]}}